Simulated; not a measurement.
{"formula": "CsTiCl3", "space_group": "C2/m", "property": "a calculation that gave no result", "of": {"calculation": "the dielectric response"}, "method": {"name": "the dielectric response, for the crystal as relaxed in r²SCAN+U+rVV10 (U = 1.4 eV on Ti)", "program": "dft"}, "notes": ["Perturbation theory here doesn't take r²SCAN+U+rVV10 with spin. So this calculation moves atoms for the vibrations and the Born charges, and takes the electronic permittivity from HSE06, or failing that from PBEsol. It also repeats the whole in PBEsol, for comparison.", "The remaining notes are on the crystal's structure and ground state.", "In our tests on five chlorides and bromides, the gap in r²SCAN with a U was up to 1.5 eV too narrow.", "r²SCAN+U+rVV10 can choose the wrong magnetic order, or give one to a crystal that really has none.", "With a U, an order of the d orbitals can distort a crystal far more than it really does."], "structure": {"cell": {"a": 12.568, "b": 7.193, "c": 12.31, "beta": 90.12}, "sites": [["Cs", "4i", 0.333, 0, 0.1226], ["Cs", "4i", 0.3334, 0, 0.6267], ["Ti", "2a", 0, 0, 0], ["Ti", "2c", 0, 0, 0.5], ["Ti", "4i", 0.0004, 0, 0.2523], ["Cl", "4i", 0.1614, 0, 0.8741], ["Cl", "4i", 0.1628, 0, 0.3766], ["Cl", "8j", 0.0802, 0.2442, 0.1276], ["Cl", "8j", 0.0802, 0.2445, 0.6245]], "relaxed_in": "r²SCAN+U+rVV10 (U = 1.4 eV on Ti)", "starting_structure": "a calculated one from the Materials Project"}, "ground_state": {"method": "r²SCAN+U+rVV10", "program": "dft", "energy_above_hull_meV_per_atom": 0, "magnetic_order": "antiferromagnetic"}, "notes_on_the_results": {"notes": ["It was stopped before it finished.", "The remaining notes are on the crystal's structure and ground state.", "The crystal's relaxation began in space group P6_3/mmc with 10 atoms in the primitive cell, and didn't keep that symmetry."]}, "run_times": {"this_calculation": ["r²SCAN+U+rVV10 finite-difference Γ-point phonons with their ground state, unfinished (40 atoms, 16 k-points, spin-polarised): 8.8 h on 16 vCPUs (AMD EPYC)."]}}